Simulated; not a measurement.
{"material": "amorphous Sc₀.₈Ga₀.₂O₁.₅ on InAlAs₂", "family": "amorphous insulators on silicon, germanium and other cubic channels", "design": {"channel": "InAlAs2", "host": "Sc", "guest": "Ga", "share": 0.2, "nitrogen": 0}, "what": "one periodic stack of amorphous Sc₀.₈Ga₀.₂O₁.₅ and InAlAs₂(001), with two interfaces", "formula": "Al24Ga12In24Sc48As40O102", "method": "A stack is periodic, with two abrupt interfaces on InAlAs₂(001), and has no native oxide, interlayer, hydrogen or fixed charge. Both of the channel's faces end in Al and In. The insulator has just enough extra anions to take the electrons of the faces' cut bonds. The channel is an unstrained, ordered cell of eight atoms, and not a random alloy. The insulator was melted and quenched between the faces by the learned potential PET-MAD, with every mass set to 25 u, under restraints that keep the channel whole, its back bonds free of anions, the anions apart and the film unpolarised. Then r²SCAN relaxed it for up to about eight steps at one k-point, with the channel's inner planes held, and lined up the two sides by the potentials at their atoms. The insulator's edges are medians over 6 cells of the glass alone, which PET-MAD quenched and r²SCAN relaxed. They are from PBE0 with 1/ε∞ of exact exchange, in one snapshot of PET-MAD's zero-point and 300 K vibrations. The channel's edges are HSE06's at r²SCAN's lattice, with the valence edge raised as spin–orbit coupling raises r²SCAN's. The code is our DFT code, but for the channel's lattice and spin–orbit shift and the glass's ε∞, which are VASP's.", "check_against_measurements": {"summary": "This method failed its check, against internal photoemission from one group on 12 channels and photoemission from seven groups on silicon. Between channels, a change in the insulator's conduction edge over the channel's valence edge was 0.68 eV off (root mean square), where 0.5 was allowed and predicting no change gives 0.70. A change of insulator was 0.69 eV off for electrons, against 0.64, and 0.87 for holes, against 0.92. Without silica, both were about twice as far off as predicting no change. Against internal photoemission, the conduction edges of insulators other than silica lay 0.5 eV too low on silicon, on average, and 0.5 eV too high on germanium. Barriers for holes were 0.7 eV too high on average, and Al₂O₃'s and HfO₂'s on silicon 0.9 to 2.3 eV too high. Nine of the alloy channels weren't compared, SiGe among them. The channel's gap, which the barrier for electrons subtracts, is unchecked, as are the density, the permittivity and the bonds.", "properties": {}}, "caveats": ["The potential feels no long-range field, and it sets where the ions near the interface end up, and so the interface's dipole. Melting eight pairs again in r²SCAN moved their mean barriers by up to 0.7 eV, and the standard errors leave that out.", "A stack has a gap if r²SCAN gives it over 0.3 eV at its one k-point. The others are averaged in, and the mean is unsound if they are the majority.", "By our own rule, a cell is partly crystallised if its cations' strongest Bragg peak is over half a perfect crystal's. Glassy ones have 0.15 to 0.4 of it, and some lie between.", "The hybrid's gaps of these glasses can miss those of real films by about 2 eV either way. Silica's is 9.9 eV against a measured 8.9 (Afanas'ev and Stesmans, 2000)."], "this_stack": {"electron_barrier_ev": 1.535, "hole_barrier_ev": 2.88, "r2scan_gap_at_one_k_point_ev": 1.946}, "mean_of_all_stacks": {"electron_barrier_ev": 1.588, "hole_barrier_ev": 2.828, "percent_with_a_gap": 100.0}, "partly_crystallised": false, "strongest_bragg_peak_of_the_cations": 0.246, "mean_atom_of_the_channel_faces": {"bonds_to_insulator_anions": 2.062, "bonds_to_insulator_cations": 0.312, "bonds_along_the_face": 0.0, "share_with_under_four_bonds": 0.062}, "largest_force_left_ev_angstrom": 0.05, "quench_ps": 13.8, "structure_from_learned_potential": {"lattice_angstrom": [[11.771, 0.0, 0.0], [0.0, 11.771, 0.0], [0.0, 0.0, 32.739]], "sites_fractional": [["Al", 0.0376, 0.0102, 0.4602], ["In", 0.2389, 0.2323, 0.4422], ["Al", 0.9863, 0.4822, 0.4483], ["In", 0.2783, 0.7519, 0.459], ["Al", 0.4825, 0.9937, 0.4434], ["In", 0.7948, 0.2791, 0.4441], ["Al", 0.5147, 0.5138, 0.4519], ["In", 0.7373, 0.7123, 0.4492], ["As", 0.1112, 0.3713, 0.4024], ["As", 0.3875, 0.1271, 0.3992], ["As", 0.1216, 0.8668, 0.4109], ["As", 0.3864, 0.6221, 0.406], ["As", 0.6164, 0.3714, 0.4083], ["As", 0.9033, 0.1166, 0.4075], ["As", 0.6209, 0.87, 0.4062], ["As", 0.8826, 0.6157, 0.4013], ["Al", 0.9993, 0.2443, 0.3588], ["In", 0.2427, 0.991, 0.36], ["Al", 0.0011, 0.7528, 0.3618], ["In", 0.2498, 0.5014, 0.3603], ["Al", 0.5056, 0.2554, 0.3587], ["In", 0.7552, 0.0013, 0.3621], ["Al", 0.5007, 0.7494, 0.3607], ["In", 0.743, 0.4957, 0.3582], ["As", 0.1142, 0.125, 0.3146], ["As", 0.3858, 0.375, 0.3146], ["As", 0.1142, 0.625, 0.3146], ["As", 0.3858, 0.875, 0.3146], ["As", 0.6142, 0.125, 0.3146], ["As", 0.8858, 0.375, 0.3146], ["As", 0.6142, 0.625, 0.3146], ["As", 0.8858, 0.875, 0.3146], ["Al", 0.0, 0.0, 0.2697], ["In", 0.25, 0.25, 0.2697], ["Al", 0.0, 0.5, 0.2697], ["In", 0.25, 0.75, 0.2697], ["Al", 0.5, 0.0, 0.2697], ["In", 0.75, 0.25, 0.2697], ["Al", 0.5, 0.5, 0.2697], ["In", 0.75, 0.75, 0.2697], ["As", 0.1142, 0.375, 0.2247], ["As", 0.3858, 0.125, 0.2247], ["As", 0.1142, 0.875, 0.2247], ["As", 0.3858, 0.625, 0.2247], ["As", 0.6142, 0.375, 0.2247], ["As", 0.8858, 0.125, 0.2247], ["As", 0.6142, 0.875, 0.2247], ["As", 0.8858, 0.625, 0.2247], ["Al", 0.0, 0.25, 0.1798], ["In", 0.25, 0.0, 0.1798], ["Al", 0.0, 0.75, 0.1798], ["In", 0.25, 0.5, 0.1798], ["Al", 0.5, 0.25, 0.1798], ["In", 0.75, 0.0, 0.1798], ["Al", 0.5, 0.75, 0.1798], ["In", 0.75, 0.5, 0.1798], ["As", 0.1142, 0.125, 0.1348], ["As", 0.3858, 0.375, 0.1348], ["As", 0.1142, 0.625, 0.1348], ["As", 0.3858, 0.875, 0.1348], ["As", 0.6142, 0.125, 0.1348], ["As", 0.8858, 0.375, 0.1348], ["As", 0.6142, 0.625, 0.1348], ["As", 0.8858, 0.875, 0.1348], ["Al", 0.0042, 0.9963, 0.0889], ["In", 0.2475, 0.2575, 0.0873], ["Al", 0.0042, 0.4954, 0.0878], ["In", 0.2491, 0.7553, 0.0868], ["Al", 0.4952, 0.0008, 0.0895], ["In", 0.7533, 0.2542, 0.0876], ["Al", 0.4991, 0.5004, 0.0871], ["In", 0.7494, 0.753, 0.0894], ["As", 0.1192, 0.3816, 0.0361], ["As", 0.3905, 0.1328, 0.0446], ["As", 0.1185, 0.8855, 0.041], ["As", 0.3906, 0.6313, 0.0403], ["As", 0.6232, 0.3845, 0.0398], ["As", 0.902, 0.1302, 0.0423], ["As", 0.6039, 0.8697, 0.0427], ["As", 0.8927, 0.629, 0.046], ["Al", 0.0248, 0.237, 0.9876], ["In", 0.247, 0.0327, 0.994], ["Al", 0.0166, 0.735, 0.9982], ["In", 0.2375, 0.5396, 0.9915], ["Al", 0.5313, 0.2323, 0.9985], ["In", 0.7287, 0.0276, 0.0129], ["Al", 0.5144, 0.7339, 0.9889], ["In", 0.7373, 0.5461, 0.9981], ["O", 0.1189, 0.129, 0.4782], ["Sc", 0.8476, 0.7021, 0.9111], ["O", 0.7259, 0.8286, 0.9005], ["Sc", 0.3396, 0.4632, 0.8081], ["O", 0.8261, 0.2715, 0.8194], ["Sc", 0.6262, 0.5266, 0.8688], ["O", 0.6566, 0.8744, 0.7298], ["O", 0.0901, 0.0247, 0.7986], ["O", 0.6399, 0.0799, 0.6345], ["O", 0.5083, 0.9491, 0.8844], ["O", 0.2558, 0.3162, 0.8037], ["O", 0.7893, 0.6992, 0.5926], ["O", 0.4451, 0.6432, 0.5921], ["O", 0.6982, 0.9903, 0.5539], ["Sc", 0.2659, 0.7509, 0.5619], ["O", 0.5929, 0.3409, 0.639], ["Sc", 0.0921, 0.6213, 0.6554], ["Ga", 0.8621, 0.558, 0.7107], ["O", 0.8159, 0.5038, 0.762], ["O", 0.1221, 0.1436, 0.9651], ["Sc", 0.6326, 0.4956, 0.7654], ["Ga", 0.3999, 0.3538, 0.531], ["O", 0.3924, 0.7175, 0.514], ["O", 0.5397, 0.1096, 0.7078], ["Sc", 0.7897, 0.055, 0.6023], ["O", 0.2368, 0.7413, 0.8859], ["Sc", 0.3467, 0.919, 0.9112], ["Sc", 0.6259, 0.7224, 0.7034], ["Sc", 0.6731, 0.9999, 0.6883], ["O", 0.6526, 0.3342, 0.7315], ["Sc", 0.6715, 0.2726, 0.8495], ["O", 0.1693, 0.4045, 0.7149], ["O", 0.9949, 0.5817, 0.5487], ["O", 0.0013, 0.581, 0.8004], ["O", 0.6275, 0.6572, 0.9709], ["O", 0.077, 0.1909, 0.8634], ["Sc", 0.3978, 0.5526, 0.7196], ["Sc", 0.1223, 0.6469, 0.7534], ["Sc", 0.6394, 0.1327, 0.528], ["O", 0.4605, 0.4461, 0.7628], ["Ga", 0.7011, 0.837, 0.7805], ["O", 0.8835, 0.0265, 0.8332], ["O", 0.5446, 0.032, 0.4899], ["Sc", 0.908, 0.43, 0.8177], ["Sc", 0.3556, 0.6136, 0.8909], ["O", 0.6468, 0.4303, 0.8197], ["Sc", 0.5144, 0.1789, 0.6528], ["O", 0.173, 0.7566, 0.5122], ["O", 0.4757, 0.2704, 0.9514], ["O", 0.8506, 0.8199, 0.7999], ["O", 0.4439, 0.4713, 0.8626], ["O", 0.0004, 0.7592, 0.6466], ["O", 0.0418, 0.4676, 0.6277], ["O", 0.4518, 0.4705, 0.498], ["O", 0.065, 0.3139, 0.5488], ["O", 0.8446, 0.4005, 0.5842], ["O", 0.773, 0.1054, 0.7204], ["Ga", 0.1447, 0.0041, 0.748], ["O", 0.8343, 0.973, 0.6589], ["O", 0.1362, 0.0363, 0.6444], ["O", 0.3535, 0.8416, 0.6393], ["Sc", 0.1291, 0.3588, 0.8585], ["O", 0.9447, 0.786, 0.9546], ["Sc", 0.2817, 0.9845, 0.6012], ["O", 0.6985, 0.3836, 0.8959], ["O", 0.8154, 0.4393, 0.674], ["Sc", 0.1093, 0.474, 0.5712], ["O", 0.4556, 0.7942, 0.9442], ["Sc", 0.4911, 0.2182, 0.7503], ["Sc", 0.8616, 0.4054, 0.9184], ["Sc", 0.9277, 0.0993, 0.6994], ["O", 0.93, 0.3013, 0.9558], ["O", 0.8322, 0.5556, 0.9429], ["Sc", 0.5357, 0.0643, 0.8294], ["Sc", 0.1002, 0.8808, 0.6699], ["O", 0.3909, 0.8956, 0.5659], ["O", 0.5293, 0.2746, 0.5478], ["O", 0.174, 0.0978, 0.568], ["Ga", 0.0786, 0.169, 0.6159], ["O", 0.3064, 0.4269, 0.5697], ["Sc", 0.1281, 0.2941, 0.7551], ["Sc", 0.2718, 0.1179, 0.6797], ["O", 0.588, 0.5436, 0.7023], ["O", 0.4424, 0.7173, 0.7106], ["O", 0.9543, 0.2257, 0.6499], ["Sc", 0.0149, 0.7015, 0.505], ["Sc", 0.5027, 0.8014, 0.6095], ["Ga", 0.5688, 0.8045, 0.9017], ["O", 0.9553, 0.1223, 0.5765], ["Sc", 0.9752, 0.1598, 0.8159], ["O", 0.6557, 0.5093, 0.5548], ["O", 0.1574, 0.8689, 0.586], ["O", 0.1294, 0.6706, 0.9714], ["O", 0.6244, 0.1278, 0.9772], ["Sc", 0.1168, 0.6585, 0.8435], ["O", 0.5233, 0.6727, 0.8766], ["Sc", 0.1319, 0.0725, 0.9042], ["Sc", 0.5283, 0.6149, 0.5327], ["O", 0.6233, 0.1856, 0.7937], ["Sc", 0.8324, 0.7959, 0.6419], ["O", 0.6707, 0.111, 0.8767], ["O", 0.7729, 0.2024, 0.5002], ["Ga", 0.1622, 0.2043, 0.5278], ["Sc", 0.3969, 0.3611, 0.9093], ["Sc", 0.0966, 0.8046, 0.9205], ["Sc", 0.4777, 0.874, 0.516], ["Sc", 0.8197, 0.5701, 0.5578], ["Sc", 0.3128, 0.1793, 0.8418], ["Ga", 0.3414, 0.5365, 0.6084], ["O", 0.385, 0.8975, 0.4633], ["O", 0.8269, 0.7135, 0.5082], ["O", 0.2625, 0.2903, 0.8883], ["O", 0.2243, 0.5248, 0.851], ["O", 0.0133, 0.5867, 0.709], ["Sc", 0.5253, 0.1134, 0.9226], ["Sc", 0.7666, 0.2289, 0.7603], ["Sc", 0.7529, 0.9696, 0.8632], ["O", 0.3926, 0.0413, 0.9491], ["Sc", 0.8383, 0.6548, 0.8035], ["O", 0.4741, 0.204, 0.8682], ["Sc", 0.6532, 0.3558, 0.5818], ["O", 0.197, 0.9288, 0.9425], ["Sc", 0.004, 0.8959, 0.8264], ["O", 0.4095, 0.1204, 0.7925], ["O", 0.9886, 0.7249, 0.8745], ["O", 0.9932, 0.9303, 0.5023], ["Sc", 0.7621, 0.8278, 0.5503], ["O", 0.2759, 0.0383, 0.8723], ["O", 0.6042, 0.6171, 0.4734], ["O", 0.3816, 0.088, 0.6335], ["O", 0.1145, 0.7716, 0.7962], ["O", 0.0214, 0.9573, 0.7154], ["O", 0.291, 0.266, 0.5039], ["O", 0.8849, 0.9008, 0.5852], ["O", 0.2762, 0.5791, 0.7641], ["O", 0.3804, 0.2584, 0.6945], ["O", 0.6721, 0.6772, 0.773], ["O", 0.7813, 0.6036, 0.857], ["O", 0.0386, 0.3399, 0.8043], ["Ga", 0.3284, 0.8093, 0.6935], ["O", 0.7914, 0.6843, 0.6892], ["O", 0.067, 0.5905, 0.4674], ["O", 0.1804, 0.1493, 0.7303], ["Ga", 0.6576, 0.4127, 0.6823], ["O", 0.7415, 0.2099, 0.5754], ["O", 0.3327, 0.5069, 0.937], ["Ga", 0.9164, 0.3753, 0.6363], ["O", 0.643, 0.9338, 0.8177], ["O", 0.5923, 0.7774, 0.5489], ["Sc", 0.8857, 0.2625, 0.5436], ["O", 0.9526, 0.2012, 0.7501], ["O", 0.6299, 0.8183, 0.6495], ["O", 0.2561, 0.944, 0.7103], ["O", 0.0447, 0.9389, 0.8841], ["Ga", 0.2632, 0.3557, 0.6753], ["O", 0.2027, 0.6151, 0.5993], ["O", 0.3376, 0.4923, 0.6622], ["O", 0.1988, 0.25, 0.6409], ["O", 0.8989, 0.3937, 0.4772], ["O", 0.1876, 0.7284, 0.6946], ["Sc", 0.029, 0.9635, 0.5606], ["O", 0.9758, 0.4316, 0.874]]}, "structure_after_r2scan": {"lattice_angstrom": [[11.771, 0.0, 0.0], [0.0, 11.771, 0.0], [0.0, 0.0, 32.739]], "sites_fractional": [["Al", 0.0288, 0.0113, 0.4612], ["In", 0.2342, 0.2291, 0.4436], ["Al", 0.9821, 0.4729, 0.4515], ["In", 0.271, 0.7524, 0.4598], ["Al", 0.4774, 0.9923, 0.4447], ["In", 0.7878, 0.2746, 0.4458], ["Al", 0.5092, 0.5131, 0.4532], ["In", 0.7315, 0.7105, 0.4509], ["As", 0.1087, 0.369, 0.4037], ["As", 0.385, 0.1278, 0.4005], ["As", 0.1163, 0.8672, 0.412], ["As", 0.3828, 0.6227, 0.407], ["As", 0.6133, 0.3709, 0.4094], ["As", 0.8992, 0.1167, 0.4078], ["As", 0.618, 0.8688, 0.4077], ["As", 0.8828, 0.615, 0.4046], ["Al", 0.9979, 0.2435, 0.3591], ["In", 0.2413, 0.99, 0.3607], ["Al", 0.9994, 0.7511, 0.3622], ["In", 0.2486, 0.4999, 0.3609], ["Al", 0.5037, 0.2544, 0.359], ["In", 0.7526, 0.9992, 0.3622], ["Al", 0.4988, 0.7476, 0.3611], ["In", 0.7436, 0.496, 0.3595], ["As", 0.1142, 0.125, 0.3146], ["As", 0.3858, 0.375, 0.3146], ["As", 0.1142, 0.625, 0.3146], ["As", 0.3858, 0.875, 0.3146], ["As", 0.6142, 0.125, 0.3146], ["As", 0.8858, 0.375, 0.3146], ["As", 0.6142, 0.625, 0.3146], ["As", 0.8858, 0.875, 0.3146], ["Al", 0.0, 0.0, 0.2697], ["In", 0.25, 0.25, 0.2697], ["Al", 0.0, 0.5, 0.2697], ["In", 0.25, 0.75, 0.2697], ["Al", 0.5, 0.0, 0.2697], ["In", 0.75, 0.25, 0.2697], ["Al", 0.5, 0.5, 0.2697], ["In", 0.75, 0.75, 0.2697], ["As", 0.1142, 0.375, 0.2247], ["As", 0.3858, 0.125, 0.2247], ["As", 0.1142, 0.875, 0.2247], ["As", 0.3858, 0.625, 0.2247], ["As", 0.6142, 0.375, 0.2247], ["As", 0.8858, 0.125, 0.2247], ["As", 0.6142, 0.875, 0.2247], ["As", 0.8858, 0.625, 0.2247], ["Al", 0.0, 0.25, 0.1798], ["In", 0.25, 0.0, 0.1798], ["Al", 0.0, 0.75, 0.1798], ["In", 0.25, 0.5, 0.1798], ["Al", 0.5, 0.25, 0.1798], ["In", 0.75, 0.0, 0.1798], ["Al", 0.5, 0.75, 0.1798], ["In", 0.75, 0.5, 0.1798], ["As", 0.1142, 0.125, 0.1348], ["As", 0.3858, 0.375, 0.1348], ["As", 0.1142, 0.625, 0.1348], ["As", 0.3858, 0.875, 0.1348], ["As", 0.6142, 0.125, 0.1348], ["As", 0.8858, 0.375, 0.1348], ["As", 0.6142, 0.625, 0.1348], ["As", 0.8858, 0.875, 0.1348], ["Al", 0.0011, 0.9984, 0.0893], ["In", 0.2454, 0.2585, 0.088], ["Al", 0.0016, 0.4959, 0.0884], ["In", 0.2462, 0.7574, 0.0878], ["Al", 0.4932, 0.0017, 0.0895], ["In", 0.7501, 0.2555, 0.0882], ["Al", 0.4973, 0.5009, 0.0878], ["In", 0.7458, 0.7554, 0.0897], ["As", 0.1119, 0.3788, 0.0374], ["As", 0.3837, 0.1309, 0.0457], ["As", 0.1126, 0.8838, 0.0419], ["As", 0.3851, 0.6308, 0.0424], ["As", 0.6175, 0.3825, 0.0405], ["As", 0.8957, 0.1308, 0.0431], ["As", 0.598, 0.8676, 0.0426], ["As", 0.8861, 0.627, 0.0477], ["Al", 0.0136, 0.236, 0.9888], ["In", 0.2375, 0.0315, 0.995], ["Al", 0.0074, 0.7328, 0.0005], ["In", 0.2277, 0.5393, 0.9959], ["Al", 0.5233, 0.2294, 0.0007], ["In", 0.7246, 0.0248, 0.0132], ["Al", 0.5059, 0.7292, 0.9902], ["In", 0.7317, 0.543, 0.9997], ["O", 0.1125, 0.1283, 0.4798], ["Sc", 0.8357, 0.6976, 0.9132], ["O", 0.713, 0.8262, 0.9024], ["Sc", 0.3294, 0.4733, 0.8155], ["O", 0.8117, 0.2718, 0.8197], ["Sc", 0.612, 0.5203, 0.8701], ["O", 0.6456, 0.867, 0.7318], ["O", 0.0756, 0.0224, 0.7997], ["O", 0.6246, 0.0714, 0.6345], ["O", 0.492, 0.9437, 0.8868], ["O", 0.2544, 0.3212, 0.8084], ["O", 0.7779, 0.6992, 0.5949], ["O", 0.4293, 0.6482, 0.5921], ["O", 0.69, 0.9885, 0.5556], ["Sc", 0.2557, 0.75, 0.5627], ["O", 0.5829, 0.333, 0.6411], ["Sc", 0.0806, 0.6179, 0.6577], ["Ga", 0.8452, 0.5535, 0.7122], ["O", 0.8008, 0.5007, 0.7644], ["O", 0.1107, 0.1421, 0.9665], ["Sc", 0.6111, 0.4973, 0.7665], ["Ga", 0.3911, 0.3541, 0.5321], ["O", 0.3834, 0.7184, 0.5147], ["O", 0.5167, 0.0887, 0.708], ["Sc", 0.7787, 0.0527, 0.6037], ["O", 0.2279, 0.7424, 0.8884], ["Sc", 0.3308, 0.9121, 0.9128], ["Sc", 0.6109, 0.7156, 0.7045], ["Sc", 0.6549, 0.9883, 0.6881], ["O", 0.6254, 0.3257, 0.7343], ["Sc", 0.6581, 0.2676, 0.8501], ["O", 0.2066, 0.4233, 0.7213], ["O", 0.9822, 0.5823, 0.5531], ["O", 0.9859, 0.5822, 0.8024], ["O", 0.6203, 0.6534, 0.9731], ["O", 0.0731, 0.1865, 0.8617], ["Sc", 0.3419, 0.558, 0.7263], ["Sc", 0.0943, 0.6549, 0.7566], ["Sc", 0.63, 0.1315, 0.5299], ["O", 0.4373, 0.4806, 0.7667], ["Ga", 0.6829, 0.8319, 0.7833], ["O", 0.8692, 0.0295, 0.8347], ["O", 0.5358, 0.0295, 0.4921], ["Sc", 0.9006, 0.4249, 0.8152], ["Sc", 0.347, 0.6162, 0.8976], ["O", 0.6208, 0.4232, 0.8209], ["Sc", 0.5032, 0.1724, 0.654], ["O", 0.1621, 0.7548, 0.5134], ["O", 0.4636, 0.2656, 0.9541], ["O", 0.8302, 0.8174, 0.8065], ["O", 0.4294, 0.471, 0.8685], ["O", 0.9928, 0.7583, 0.6498], ["O", 0.0308, 0.4647, 0.6302], ["O", 0.4457, 0.4702, 0.4995], ["O", 0.0548, 0.3131, 0.5514], ["O", 0.8329, 0.3991, 0.5863], ["O", 0.746, 0.1096, 0.7164], ["Ga", 0.129, 0.0074, 0.7492], ["O", 0.8197, 0.9673, 0.6604], ["O", 0.1273, 0.0366, 0.646], ["O", 0.3416, 0.8459, 0.6419], ["Sc", 0.117, 0.3557, 0.8603], ["O", 0.9333, 0.781, 0.9571], ["Sc", 0.2713, 0.9863, 0.6016], ["O", 0.6852, 0.3781, 0.8967], ["O", 0.805, 0.4289, 0.6774], ["Sc", 0.0979, 0.4742, 0.573], ["O", 0.4413, 0.7824, 0.9451], ["Sc", 0.4799, 0.1973, 0.7512], ["Sc", 0.8488, 0.4015, 0.9182], ["Sc", 0.9055, 0.0963, 0.6998], ["O", 0.9201, 0.3006, 0.9566], ["O", 0.8239, 0.5503, 0.9443], ["Sc", 0.5174, 0.057, 0.8328], ["Sc", 0.0932, 0.8814, 0.6712], ["O", 0.3809, 0.8957, 0.5675], ["O", 0.5193, 0.2737, 0.5498], ["O", 0.1636, 0.1024, 0.5706], ["Ga", 0.069, 0.1693, 0.6175], ["O", 0.2973, 0.4262, 0.571], ["Sc", 0.1501, 0.3063, 0.7593], ["Sc", 0.259, 0.1163, 0.6818], ["O", 0.5974, 0.5404, 0.7042], ["O", 0.4251, 0.7104, 0.7139], ["O", 0.9426, 0.222, 0.6512], ["Sc", 0.0065, 0.6926, 0.5066], ["Sc", 0.4898, 0.8031, 0.6105], ["Ga", 0.5567, 0.8013, 0.9026], ["O", 0.9442, 0.1205, 0.5781], ["Sc", 0.9624, 0.158, 0.8145], ["O", 0.6431, 0.5103, 0.5586], ["O", 0.1481, 0.8697, 0.5873], ["O", 0.1213, 0.6693, 0.9744], ["O", 0.6146, 0.1243, 0.9792], ["Sc", 0.1095, 0.6576, 0.8449], ["O", 0.5118, 0.6689, 0.8784], ["Sc", 0.1158, 0.0683, 0.9058], ["Sc", 0.5195, 0.6157, 0.5338], ["O", 0.6083, 0.1735, 0.7956], ["Sc", 0.8249, 0.7933, 0.6442], ["O", 0.6552, 0.1055, 0.8784], ["O", 0.7645, 0.1978, 0.5019], ["Ga", 0.1521, 0.2056, 0.529], ["Sc", 0.3813, 0.359, 0.9139], ["Sc", 0.0829, 0.8004, 0.9224], ["Sc", 0.4685, 0.874, 0.5172], ["Sc", 0.8079, 0.5694, 0.5604], ["Sc", 0.2973, 0.1754, 0.8459], ["Ga", 0.331, 0.5377, 0.6088], ["O", 0.3776, 0.8979, 0.4642], ["O", 0.8187, 0.7096, 0.5106], ["O", 0.2471, 0.2883, 0.8925], ["O", 0.2087, 0.5211, 0.8581], ["O", 0.9988, 0.578, 0.7107], ["Sc", 0.5118, 0.1092, 0.9253], ["Sc", 0.7479, 0.2208, 0.7611], ["Sc", 0.74, 0.9656, 0.8638], ["O", 0.3812, 0.0325, 0.9519], ["Sc", 0.8197, 0.6506, 0.8067], ["O", 0.4572, 0.1974, 0.8713], ["Sc", 0.6425, 0.3544, 0.584], ["O", 0.1814, 0.9274, 0.944], ["Sc", 0.9876, 0.8963, 0.8284], ["O", 0.392, 0.1138, 0.7956], ["O", 0.981, 0.7151, 0.8781], ["O", 0.9828, 0.9336, 0.5035], ["Sc", 0.754, 0.8263, 0.5518], ["O", 0.2613, 0.0336, 0.8752], ["O", 0.5988, 0.6156, 0.4755], ["O", 0.3659, 0.0922, 0.6344], ["O", 0.0922, 0.7774, 0.799], ["O", 0.0096, 0.959, 0.7154], ["O", 0.2823, 0.2659, 0.5056], ["O", 0.8765, 0.8988, 0.5869], ["O", 0.2405, 0.5903, 0.7765], ["O", 0.374, 0.2524, 0.697], ["O", 0.6563, 0.6728, 0.7774], ["O", 0.7673, 0.5975, 0.86], ["O", 0.0335, 0.3359, 0.8015], ["Ga", 0.3185, 0.8084, 0.6957], ["O", 0.783, 0.6853, 0.6919], ["O", 0.0656, 0.5718, 0.4748], ["O", 0.1712, 0.1545, 0.7343], ["Ga", 0.6456, 0.4034, 0.685], ["O", 0.7311, 0.2082, 0.5773], ["O", 0.3237, 0.5055, 0.9424], ["Ga", 0.9049, 0.3723, 0.638], ["O", 0.6245, 0.9281, 0.8204], ["O", 0.5825, 0.778, 0.5507], ["Sc", 0.8751, 0.2608, 0.5451], ["O", 0.9224, 0.1841, 0.7523], ["O", 0.6127, 0.8152, 0.6523], ["O", 0.2407, 0.942, 0.7125], ["O", 0.0262, 0.935, 0.8864], ["Ga", 0.2681, 0.3564, 0.6753], ["O", 0.1907, 0.6142, 0.6011], ["O", 0.3344, 0.4934, 0.6618], ["O", 0.184, 0.2522, 0.6469], ["O", 0.8919, 0.3859, 0.4802], ["O", 0.1803, 0.7194, 0.6978], ["Sc", 0.0182, 0.9631, 0.5617], ["O", 0.9611, 0.4219, 0.8727]]}, "definitions": "The barrier for holes is the channel's valence edge less the insulator's, and that for electrons is the insulator's conduction edge less the channel's. By our own rule, the glass's valence edge passes over one filled level for every 20 anions, which in oxides usually puts it 0.2 to 0.7 eV under the highest, and with nitrogen can put it further. Its conduction edge passes over up to as many empty levels that are spread over fewer than ten atoms.", "run_times": ["r²SCAN and HSE06 on the channel's crystal in our DFT code (8 atoms): 322 s on 16 vCPUs (Intel Xeon).", "melt, quench and vibrations of the glass with PET-MAD, 6 runs (110 atoms): 1,062 to 2,281 s each on 4 vCPUs (AMD EPYC, Intel Xeon).", "r²SCAN relaxation of the glass in our DFT code, 6 runs (110 atoms): 134 to 514 s each on 16 vCPUs (AMD EPYC, Intel Xeon).", "levels of the glass in our DFT code, once with HSE06 and twice with dielectric-dependent PBE0, 6 runs (110 atoms): 284 to 524 s each on 16 vCPUs (AMD EPYC, Intel Xeon).", "melt and quench of the insulator on the channel with PET-MAD, 10 runs (250 atoms): 617 to 1,292 s each on 16 vCPUs (AMD EPYC, Intel Xeon).", "r²SCAN relaxation of the stack in our DFT code, 10 runs (250 atoms): 325 to 581 s each on 16 vCPUs (AMD EPYC, Intel Xeon)."]}